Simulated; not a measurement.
{"formula": "Bi3PS3", "space_group": "P2_1/m", "property": "dielectric response", "method": {"name": "r²SCAN perturbation theory for the field, and r²SCAN+rVV10 finite displacements for the vibrations, at 0 K", "program": "dft", "known_error": "In our tests of r²SCAN on salts of Pb or Bi, without spin–orbit coupling, the electronic permittivity was typically 26% too low where it was over 10 (6 crystals)."}, "notes": ["The indices and the reflectance, at normal incidence, hold well below the gap and above the vibrations, and the polarisability is by Clausius and Mossotti's relation. A single permittivity is a mean over directions, and the single index and the reflectance follow from the mean electronic permittivity. The principal indices are listed lowest first, and the birefringence is their spread.", "Tensors have x along a and y in the plane of a and b, and a Born tensor is that of the atom at its site's listed position, with a row for each direction of the field. An element's sites are numbered in the structure's order.", "The listed frequencies are harmonic, at Γ and transverse, with each degenerate set given once, and a negative one is imaginary. Stability away from Γ wasn't calculated.", "The remaining notes are on the crystal's structure and ground state.", "Without spin–orbit coupling, the gap in r²SCAN+rVV10 of a compound of Pb, Bi or Po can be far wider than the real one, as it is in PbTe and Bi₂Te₃.", "With spin–orbit coupling a gap in r²SCAN+rVV10 is usually too narrow, so it needn't be nearer the real one than the gap without."], "caution": "Some of these results are doubtful; see the notes after them.", "structure": {"cell": {"a": 8.073, "b": 4.076, "c": 11.437, "beta": 99.78}, "sites": [["Bi", "2e", 0.0944, 0.25, 0.3549], ["Bi", "2e", 0.2275, 0.25, 0.8982], ["Bi", "2e", 0.5968, 0.25, 0.3552], ["P", "2e", 0.1687, 0.25, 0.6498], ["S", "2e", 0.0255, 0.25, 0.1279], ["S", "2e", 0.5409, 0.25, 0.124], ["S", "2e", 0.6688, 0.25, 0.6258]], "relaxed_in": "r²SCAN+rVV10", "starting_structure": "a calculated one from the Alexandria database"}, "values": {"static_permittivity": null, "electronic_permittivity": 21.0, "ionic_permittivity": null, "refractive_index": 4.58, "principal_refractive_indices": [3.641, 4.733, 5.223], "birefringence": 1.582, "reflectance_below_the_gap": 0.412, "electronic_polarisability_Å3_per_formula_unit": 38.5, "static_permittivity_tensor": null, "electronic_permittivity_tensor": [[22.3, 0, 0.8], [0, 27.3, 0], [0.8, 0, 13.3]], "born_charges_e": [{"site": "Bi1", "mean": 6.98, "tensor": [[7.2, 0, 1.81], [0, 9.32, 0], [1.61, 0, 4.44]]}, {"site": "Bi2", "mean": 4.58, "tensor": [[3.61, 0, 0.15], [0, 5.74, 0], [0.26, 0, 4.4]]}, {"site": "Bi3", "mean": 6.25, "tensor": [[6.65, 0, -0.95], [0, 7.73, 0], [-0.99, 0, 4.37]]}, {"site": "P", "mean": -5.57, "tensor": [[-5.65, 0, 0], [0, -7.79, 0], [-0.08, 0, -3.28]]}, {"site": "S1", "mean": -3.06, "tensor": [[-2.09, 0, -0.17], [0, -3.02, 0], [0.28, 0, -4.08]]}, {"site": "S2", "mean": -2.99, "tensor": [[-2.15, 0, -0.62], [0, -3.28, 0], [-0.77, 0, -3.54]]}, {"site": "S3", "mean": -6.19, "tensor": [[-7.58, 0, -0.23], [0, -8.7, 0], [-0.3, 0, -2.3]]}], "infrared_active_frequencies_cm-1": [-38, 34, 54, 63, 71, 79, 111, 116, 130, 149, 170, 188, 192, 241, 252, 253, 272, 287], "permittivity_that_each_adds": null, "other_optical_frequencies_cm-1": [-7, 29, 31, 42, 53, 66, 70, 73, 75, 108, 121, 131, 136, 184, 199, 205, 226, 255, 265, 299, 311], "highest_polar_longitudinal_frequency_cm-1": 306}, "ground_state": {"method": "r²SCAN+rVV10", "program": "dft", "energy_above_hull_meV_per_atom": 71, "magnetic_order": "none"}, "notes_on_the_results": {"notes": ["Light that passes straight through the layers has indices of 4.720 and 5.223, which differ by 0.503. The least direct gap is only 0.67 eV in r²SCAN+rVV10, whose gaps are usually too narrow, and spin–orbit coupling is left out, so the electronic permittivity and the figures that follow from it may be far off.", "The static permittivity is too unsure to count as a result. A vibration at Γ is imaginary, at 38i cm⁻¹, so in r²SCAN+rVV10 the crystal would distort, unless zero-point motion or heat holds it. The ions' response holds only at a minimum. Moving the atoms along the vibration at 38i cm⁻¹ would lower the space group to P2_1. From the electrons and the real vibrations alone, the static permittivity would be 155 along b, and from 29.0 to 138 in the plane of a and c, with a mean of 107. That leaves out a polar vibration that came out imaginary or at zero, so a real crystal's value may be far higher for a field along that vibration's dipole.", "The lowest optical vibration's kinetic energy is 46% Bi, 37% S and 17% P, and the highest one's 87% S.", "By site, the lowest vibration's kinetic energy is 35% Bi1, 28% S3 and 17% P.", "Spin–orbit coupling closes the gap in r²SCAN+rVV10, so these values, which leave it out, may be far off.", "The structure's symmetry forbids piezoelectricity.", "The remaining notes are on the crystal's structure and ground state.", "The crystal's relaxation moved far from the starting structure."]}, "run_times": {"this_property": ["r²SCAN+rVV10 finite-difference Γ-point phonons with their ground state, 2 runs (14 atoms): 5.8 min (100 k-points) and 18 min (432 k-points) on 16 vCPUs (Intel Xeon).", "r²SCAN DFPT permittivity and Born charges with their ground state (14 atoms, 100 k-points, 384-point k-mesh for the density and further k-points of its own for the field's response): 2.3 min on 16 vCPUs (Intel Xeon).", "Together these used 6.9 vCPU-hours."]}}